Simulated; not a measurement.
{"formula": "AlW3O8", "space_group": "P-1", "property": "altermagnetism and spin splitting", "method": {"name": "r²SCAN+U (U = 3 eV on W)", "program": "dft", "known_error": "Its classing of a given order agreed with a second analysis for all 137 antiferromagnets in our tests, so it is as sure as the calculated order and structure."}, "notes": ["The values leave out spin–orbit coupling.", "The remaining notes are on the crystal's structure and ground state.", "The gap in r²SCAN+U may be too narrow, but a U on Mo or W can also open a gap in a crystal that is really a metal.", "The magnetic orders were compared without spin–orbit coupling, which is strong on W, and can change which is lowest.", "r²SCAN+U can choose the wrong magnetic order, or give one to a crystal that really has none."], "caution": "The crystal's structure or ground state is in some doubt; see the notes after the results.", "structure": {"cell": {"a": 5.045, "b": 5.528, "c": 9.22, "alpha": 91.32, "beta": 88.79, "gamma": 94.09}, "sites": [["Al", "2i", 0.2584, 0.1575, 0.2521], ["W", "2i", 0.2199, 0.6427, 0.0018], ["W", "2i", 0.2342, 0.6356, 0.4982], ["W", "2i", 0.2681, 0.1343, 0.7516], ["O", "2i", 0.0703, 0.8752, 0.6392], ["O", "2i", 0.0863, 0.8877, 0.135], ["O", "2i", 0.0987, 0.3632, 0.6293], ["O", "2i", 0.1072, 0.3688, 0.1297], ["O", "2i", 0.4091, 0.3628, 0.8894], ["O", "2i", 0.4122, 0.3816, 0.3859], ["O", "2i", 0.4022, 0.8929, 0.3612], ["O", "2i", 0.42, 0.8616, 0.8545]], "relaxed_in": "r²SCAN+U (U = 3 eV on W)", "starting_structure": "a calculated one from the Alexandria database"}, "values": {"is_altermagnet": false, "largest_spin_moment_within_a_sphere_μB": 0.77}, "ground_state": {"method": "r²SCAN+U", "program": "dft", "energy_above_hull_meV_per_atom": 55, "magnetic_order": "antiferromagnetic"}, "notes_on_the_results": {"notes": ["In the calculated order, spins are opposed in all of the W1–W1 pairs at 2.63 Å and in all of the W2–W2 pairs at 2.71 Å. An element's sites are numbered as they come in the structure. The real crystal's pattern can be another.", "It isn't an altermagnet, since a translation takes one spin's atoms to the other's, which makes the two spins' bands the same at every k-point. None of the orders that were searched is one.", "The remaining notes are on the crystal's structure and ground state.", "One compound that might be among its lowest competing phases, W₈O₂₁ (from the Materials Project, space group Pbam, with 116 atoms in its primitive cell), went uncalculated, so the energy above the hull may be too low.", "A U works against bonds between atoms of Mo or W, and favours moments in their place: in our tests with r²SCAN, it removed the pairs of MoO₂'s measured structure, and took the real La₂Mo₂O₇ from 9 to 67 meV per atom above the hull. This crystal has such bonds, so its energy above the hull is probably too high. Here such atoms have moments and lie near enough to bond, so those moments, the structure and any gap may be false."]}}